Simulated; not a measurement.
{"material": "amorphous SiO₂/largely crystalline HfO₂ with an oxide layer of Yb", "family": "dipole layers between amorphous silica and largely crystalline hafnia", "design": {"dopant": "Yb", "codopant": null, "share": 50}, "added_cations_1e14_per_cm2": {"Yb": 7.26}, "method": "Learned potentials made this structure. NEP89 quenched the two films, and PET-MAD relaxed them, and then, with every mass set to 25 u, melted the middle of the stack at 5000 K, held it at 3200 K for 4.5 ps, cooled it to 1400 K in 9 ps and then to 100 K, and relaxed it. r²SCAN in VASP at 420 eV (PAW, Γ point, dipole correction) then relaxed it for up to 12 steps, towards 0.12 eV/Å. Atoms tagged 0 stayed where the potentials put them, and those tagged 2 moved as one body. A threshold shift is the vacuum step of a blank, which is the same stack with a layer of HfO₂, less this stack's. The learned potential is poor for open 4f shells, so it melted Lu in place of Yb, and only the DFT relaxation tells the two apart. There Yb is trivalent, with its 4f electrons held in the core, so their levels are left out of the gap. Our DFT code has no PAW file of Eu, Gd or Yb with 4f in the core, so VASP calculated these cells. The undoped ones are our DFT code's.", "check_against_measurements": "This method missed its check: for six elements, differences between mean shifts were 0.32 V off, where 0.25 was allowed and predicting no change gives 0.44. That supports a large change's direction, and not its size. The other quantities are unchecked. No measured shift was compared for Yb.", "limits": "There is no silicon channel, gate metal or fixed charge, and the layer was put at the interface by hand. The potentials have no explicit long-range electrostatics. PET-MAD's energies favour large dipoles more than r²SCAN's do, so it probably exaggerates differences between layers. The slab's free faces can set its gap. The melt's height is fixed by an assumed volume for each oxide, which the added thickness mostly repeats.", "note": "This is one small glass. Its step scatters from glass to glass by 0.6 to 1.2 V, depending on the layer, so only the mean of many is a prediction. A state's shares are of its weight inside VASP's PAW spheres, and another division would give other shares.", "zero_of_the_shifts": "The blank only adds HfO₂ to HfO₂, which should shift nothing, yet its vacuum step lies 0.26 ± 0.05 V from that of the stack with no layer, for an unknown cause. So the zero of these shifts is unsure by about that much, and those from the blank were mostly more negative than the measured ones.", "threshold_shift_of_all_cells_V": {"mean": -0.272, "standard_error": 0.088, "cells": 127, "mean_from_the_stack_with_no_layer": -0.004}, "r2SCAN": {"vacuum_step_hafnia_less_silica_eV": -1.036, "slab_gap_eV": 4.164, "highest_filled_state_shares": {"O": 0.96, "Si": 0.01, "Hf": 0.01, "Yb": 0.03}, "lowest_empty_state_shares": {"O": 0.19, "Si": 0.0, "Hf": 0.76, "Yb": 0.05}, "threshold_shift_V": -0.514, "largest_force_left_eV_per_angstrom": 0.158, "dopants": {"Yb": {"effective_coordination_number": 4.8, "oxygen_bond_angstrom": 2.189, "share_of_its_oxygens_on_Si": 0.5, "share_of_its_oxygens_on_Hf": 0.46}}, "Si_O_Si_bridges": 42, "oxygens_on_one_Si": 12, "O_O_bonds": 0}, "structure_from_the_learned_potentials": {"cell_angstrom": [10.5, 10.5, 29.0], "elements": "O O Si O O O O O O O Si O O O Si Si O O Si Si O O Si Si O O Si O Si Si O Si Si Si Si Si O Si Si O Si O Si O O O O O Si O O O O O O Si O O O O O O O Si O O Si O O O O O Hf O O Hf O O O O O Hf Hf Hf O Hf O O O O Hf O O O Hf O O Hf Hf O O O O O O O Hf O O O Hf Hf Hf O O O O O O O O Hf O O O Hf Hf Hf O Hf O Hf O O Hf O O O O Hf Hf Hf O O Yb O Yb Yb Yb O O Yb Yb O O O O Yb O O O Yb O O", "tags": "01011101001011010000100101111100011100000000010100001111011111011111100021121221221111222221221111221121121221112112212122112112122221121122122111111111111111111111", "positions_angstrom": [[8.918, 8.432, 8.268], [1.908, 9.292, 12.061], [9.775, 1.052, 7.035], [7.614, 9.752, 9.884], [10.447, 4.664, 15.069], [5.807, 0.574, 11.146], [4.837, 8.443, 7.866], [6.859, 8.119, 14.746], [6.283, 1.078, 8.482], [0.777, 1.049, 6.447], [5.873, 10.175, 12.526], [5.702, 6.305, 5.438], [0.405, 0.74, 11.194], [4.583, 6.446, 9.814], [7.134, 6.383, 6.31], [1.455, 0.401, 12.355], [3.78, 4.45, 5.183], [2.109, 9.531, 5.323], [1.842, 8.138, 6.164], [5.511, 2.351, 7.837], [3.02, 0.827, 11.971], [2.535, 3.349, 7.137], [4.111, 5.93, 5.834], [8.495, 3.359, 10.249], [6.579, 3.515, 7.614], [1.085, 0.724, 13.853], [0.277, 1.669, 9.892], [2.141, 6.687, 11.019], [7.806, 8.053, 13.448], [8.642, 8.482, 9.833], [4.159, 5.885, 7.458], [8.142, 3.76, 7.336], [2.794, 3.078, 8.706], [2.905, 4.128, 13.211], [3.258, 5.647, 10.566], [1.37, 5.211, 15.627], [8.94, 2.442, 6.735], [2.239, 0.499, 6.021], [9.228, 8.556, 6.678], [8.087, 7.658, 5.908], [5.133, 6.892, 8.301], [8.111, 5.044, 6.311], [3.501, 2.99, 5.872], [4.367, 2.756, 8.905], [4.866, 2.257, 6.362], [10.05, 2.987, 10.63], [2.849, 6.98, 5.515], [7.854, 4.399, 11.312], [3.508, 9.333, 8.196], [3.264, 0.193, 7.302], [6.653, 6.576, 7.853], [2.259, 8.384, 7.733], [7.991, 7.022, 10.285], [9.797, 5.78, 11.947], [3.777, 3.162, 14.204], [3.369, 9.781, 11.396], [0.204, 7.961, 6.221], [2.657, 4.471, 9.566], [7.77, 1.953, 10.321], [5.644, 0.637, 13.806], [4.578, 9.18, 12.256], [3.716, 4.838, 11.982], [8.663, 4.085, 8.847], [6.873, 0.658, 9.94], [3.447, 9.669, 9.789], [9.978, 8.657, 10.647], [8.232, 6.011, 11.528], [1.728, 2.026, 9.296], [2.504, 5.32, 14.407], [9.102, 10.183, 6.426], [2.8, 1.732, 5.09], [9.939, 0.973, 8.655], [10.384, 8.02, 23.483], [6.466, 7.93, 18.036], [8.751, 2.747, 19.719], [6.884, 2.772, 23.486], [1.581, 5.106, 20.087], [1.637, 4.065, 23.858], [3.384, 1.296, 22.096], [3.293, 7.325, 18.761], [10.382, 9.271, 21.9], [3.384, 2.77, 23.484], [5.061, 1.049, 18.243], [10.292, 9.496, 19.747], [10.211, 0.473, 18.326], [10.178, 7.022, 17.788], [8.634, 1.626, 23.91], [3.384, 6.547, 22.098], [6.885, 6.546, 22.098], [8.632, 9.315, 23.858], [8.634, 5.434, 22.385], [8.519, 10.44, 20.233], [10.385, 6.549, 22.094], [1.633, 1.624, 23.908], [1.763, 0.957, 18.289], [4.418, 4.544, 17.93], [3.448, 9.998, 18.103], [10.238, 4.112, 19.799], [3.384, 8.02, 23.485], [5.134, 1.624, 23.909], [1.027, 2.748, 18.939], [8.975, 8.079, 19.168], [10.384, 1.298, 22.097], [2.125, 4.339, 16.791], [5.16, 10.389, 20.137], [5.135, 6.874, 23.91], [5.214, 6.419, 18.526], [6.883, 9.27, 21.901], [10.383, 4.021, 21.903], [6.987, 5.226, 18.1], [6.899, 9.026, 19.72], [8.343, 1.384, 18.303], [6.885, 8.019, 23.485], [1.709, 10.275, 20.194], [10.024, 5.089, 18.031], [5.13, 4.065, 23.858], [8.631, 4.066, 23.86], [4.337, 6.732, 16.489], [6.884, 1.297, 22.098], [6.442, 2.368, 18.806], [8.636, 6.874, 23.91], [5.134, 0.184, 22.385], [0.953, 8.576, 18.219], [3.429, 2.112, 18.832], [3.384, 4.02, 21.9], [2.687, 4.034, 18.746], [6.982, 4.108, 19.762], [1.633, 0.185, 22.383], [5.333, 5.205, 20.24], [5.134, 5.435, 22.386], [5.133, 9.314, 23.858], [8.633, 0.186, 22.385], [6.884, 4.019, 21.902], [6.883, 10.39, 18.138], [3.597, 8.958, 19.882], [1.632, 9.315, 23.856], [6.522, 4.015, 15.427], [8.611, 5.259, 20.335], [3.384, 9.269, 21.901], [10.384, 2.77, 23.486], [2.857, 8.056, 16.785], [1.633, 5.435, 22.386], [1.633, 6.874, 23.91], [1.696, 1.274, 16.378], [10.054, 3.876, 12.981], [1.263, 6.74, 16.289], [7.594, 8.808, 16.446], [3.42, 0.884, 14.877], [4.498, 4.615, 15.795], [8.701, 2.675, 16.826], [7.404, 6.583, 12.775], [8.273, 4.788, 16.419], [0.484, 7.605, 12.035], [1.525, 3.457, 12.766], [3.124, 9.361, 15.422], [8.894, 2.402, 14.008], [7.228, 9.314, 12.535], [6.981, 1.922, 15.02], [5.283, 7.856, 20.189], [8.385, 0.283, 15.976], [5.016, 1.446, 16.32], [10.131, 1.358, 15.399], [8.839, 7.047, 16.453], [9.409, 8.156, 13.525]]}, "structure_after_r2SCAN": {"cell_angstrom": [10.5, 10.5, 29.0], "elements": "O O Si O O O O O O O Si O O O Si Si O O Si Si O O Si Si O O Si O Si Si O Si Si Si Si Si O Si Si O Si O Si O O O O O Si O O O O O O Si O O O O O O O Si O O Si O O O O O Hf O O Hf O O O O O Hf Hf Hf O Hf O O O O Hf O O O Hf O O Hf Hf O O O O O O O Hf O O O Hf Hf Hf O O O O O O O O Hf O O O Hf Hf Hf O Hf O Hf O O Hf O O O O Hf Hf Hf O O Yb O Yb Yb Yb O O Yb Yb O O O O Yb O O O Yb O O", "tags": "01011101001011010000100101111100011100000000010100001111011111011111100021121221221111222221221111221121121221112112212122112112122221121122122111111111111111111111", "positions_angstrom": [[8.918, 8.432, 8.268], [2.075, 9.327, 12.036], [9.775, 1.052, 7.035], [7.821, 9.874, 9.864], [11.098, 4.734, 14.924], [5.847, 0.496, 11.04], [4.837, 8.443, 7.866], [7.203, 8.441, 14.746], [6.283, 1.078, 8.482], [0.777, 1.049, 6.447], [6.072, 10.15, 12.43], [5.702, 6.305, 5.438], [0.533, 0.766, 11.209], [4.624, 6.471, 9.8], [7.134, 6.383, 6.31], [1.653, 0.445, 12.322], [3.78, 4.45, 5.183], [2.109, 9.531, 5.323], [1.842, 8.138, 6.164], [5.511, 2.351, 7.837], [3.208, 0.862, 11.887], [2.535, 3.349, 7.137], [4.111, 5.93, 5.834], [8.529, 3.411, 10.278], [6.579, 3.515, 7.614], [1.358, 0.752, 13.825], [0.304, 1.647, 9.886], [2.273, 6.563, 11.156], [8.013, 8.15, 13.397], [8.753, 8.533, 9.842], [4.159, 5.885, 7.458], [8.142, 3.76, 7.336], [2.794, 3.078, 8.706], [3.406, 4.097, 13.096], [3.384, 5.598, 10.539], [2.028, 5.285, 15.487], [8.94, 2.442, 6.735], [2.239, 0.499, 6.021], [9.228, 8.556, 6.678], [8.087, 7.658, 5.908], [5.133, 6.892, 8.301], [8.111, 5.044, 6.311], [3.501, 2.99, 5.872], [4.367, 2.756, 8.905], [4.866, 2.257, 6.362], [10.098, 2.992, 10.621], [2.849, 6.98, 5.515], [7.913, 4.49, 11.305], [3.508, 9.333, 8.196], [3.264, 0.193, 7.302], [6.653, 6.576, 7.853], [2.259, 8.384, 7.733], [8.066, 7.117, 10.371], [9.927, 5.838, 11.92], [4.382, 3.192, 14.032], [3.548, 9.803, 11.382], [0.204, 7.961, 6.221], [2.664, 4.481, 9.55], [7.76, 2.027, 10.362], [6.063, 0.703, 13.649], [4.728, 9.194, 12.288], [4.094, 4.759, 11.783], [8.663, 4.085, 8.847], [6.955, 0.698, 9.898], [3.518, 9.644, 9.782], [10.154, 8.664, 10.558], [8.342, 6.062, 11.573], [1.737, 2.019, 9.274], [3.11, 5.343, 14.226], [9.102, 10.183, 6.426], [2.8, 1.732, 5.09], [9.939, 0.973, 8.655], [11.16, 8.128, 23.19], [7.226, 8.048, 17.784], [9.504, 2.894, 19.512], [7.66, 2.881, 23.192], [2.326, 5.256, 19.851], [2.413, 4.174, 23.564], [4.16, 1.405, 21.803], [4.033, 7.476, 18.511], [11.158, 9.38, 21.606], [4.16, 2.879, 23.19], [5.801, 1.167, 18.042], [11.052, 9.648, 19.451], [10.969, 0.643, 18.056], [10.861, 7.153, 17.53], [9.41, 1.735, 23.616], [4.16, 6.656, 21.804], [7.661, 6.655, 21.804], [9.408, 9.424, 23.564], [9.41, 5.543, 22.092], [9.283, 10.585, 19.955], [11.161, 6.658, 21.8], [2.409, 1.733, 23.614], [2.528, 1.133, 18.064], [5.149, 4.682, 17.691], [4.193, 10.164, 17.861], [10.992, 4.247, 19.522], [4.16, 8.129, 23.191], [5.91, 1.733, 23.616], [1.808, 2.908, 18.722], [9.692, 8.262, 18.871], [11.16, 1.407, 21.804], [2.842, 4.468, 16.641], [5.915, 10.51, 19.894], [5.911, 6.983, 23.616], [5.955, 6.561, 18.258], [7.659, 9.379, 21.608], [11.159, 4.13, 21.61], [7.714, 5.366, 17.846], [7.656, 9.126, 19.464], [9.047, 1.526, 18.133], [7.661, 8.128, 23.191], [2.461, 10.406, 19.912], [10.755, 5.238, 17.775], [5.906, 4.174, 23.565], [9.407, 4.175, 23.566], [5.009, 6.839, 16.249], [7.66, 1.406, 21.804], [7.186, 2.494, 18.579], [9.412, 6.983, 23.616], [5.91, 0.293, 22.091], [1.667, 8.688, 17.958], [4.198, 2.245, 18.641], [4.16, 4.129, 21.606], [3.484, 4.161, 18.595], [7.749, 4.25, 19.492], [2.409, 0.294, 22.089], [6.089, 5.33, 19.966], [5.91, 5.544, 22.092], [5.909, 9.423, 23.564], [9.409, 0.294, 22.091], [7.66, 4.128, 21.608], [7.603, 10.507, 17.922], [4.36, 9.101, 19.609], [2.408, 9.424, 23.562], [7.162, 4.09, 15.248], [9.375, 5.403, 20.053], [4.16, 9.378, 21.607], [11.16, 2.879, 23.192], [3.523, 8.153, 16.559], [2.409, 5.544, 22.092], [2.409, 6.983, 23.616], [2.428, 1.523, 16.182], [10.55, 3.971, 12.815], [1.938, 6.844, 16.062], [8.356, 9.006, 16.256], [4.045, 1.01, 14.734], [5.15, 4.733, 15.571], [9.448, 2.914, 16.761], [7.585, 6.627, 12.882], [8.956, 4.903, 16.16], [0.652, 7.659, 11.99], [2.001, 3.408, 12.742], [3.684, 9.488, 15.225], [9.427, 2.632, 13.926], [7.397, 9.254, 12.345], [7.506, 2.006, 14.809], [6.033, 7.985, 19.911], [8.995, 0.577, 15.853], [5.686, 1.562, 16.131], [10.756, 1.705, 15.372], [9.529, 7.179, 16.189], [9.614, 8.272, 13.438]]}, "run_times": ["melt and quench of 2 cells with the learned potential PET-MAD, 64 runs (164 atoms): 2,050 to 5,884 s each on 4 vCPUs (AMD EPYC, Intel Xeon).", "r²SCAN relaxation in VASP, 128 runs (164 atoms): 921 to 14,231 s each on 16 vCPUs (AMD EPYC, Intel Xeon).", "HSE06 single point in VASP, 4 runs (164 atoms): 1,206 to 1,840 s each on 16 vCPUs (AMD EPYC)."]}